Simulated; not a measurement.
{"formula": "ZnAlAsS", "space_group": "R3m", "property": "core-level shift in X-ray photoemission", "of": {"line": "S 2p", "reference": "2H-TaS₂, in space group 194"}, "method": {"name": "r²SCAN without spin–orbit coupling, with a core electron taken out of one atom in a supercell of 64 atoms, and the valence electrons relaxed (ΔSCF). Our own script subtracts the reference crystal's result", "program": "VASP 6.6.1, with our DFT code and pydefect 0.10.1 for a charged supercell's images", "known_error": "In our tests on 31 lines of mostly covalent crystals with a gap and no oxygen or halogen, it missed the measured shifts by 0.3 eV on average, usually too high, and by about 0.9 in diamond, AlN and ZnS, while in ionic oxides most shifts were about 1 eV too high."}, "notes": ["The hole leaves the supercell charged. The screening part includes a correction of +0.27 eV for its periodic images, with the electrons' permittivity of 6.7 to 6.8 that our DFT code gives in r²SCAN.", "Counted from the valence band's top, as the known error's measurements of such crystals are too, a shift tells as much of that top as of the atom's charge. Counted from the Fermi level, as most spectra are, the line would lie higher by up to that top's real distance from the conduction band. The top is r²SCAN's, whose error differs between kinds of state, so a small shift between two crystals with unlike tops may be the functional's.", "A positive shift is a higher binding energy than the reference's. The initial-state part is from the level's depth in the ground state, and the screening part is positive where the hole is screened less well than in the reference. Satellites, vibrations and surfaces are left out.", "The level's depth is from the crystal's own cell, and the screening part from two runs of the supercell with the same settings, with the hole and without. There the hole's atom is a species of its own, and the others may have softer PAW files.", "The reference was calculated at its measured structure.", "The remaining notes are on the crystal's structure and ground state.", "The gap in r²SCAN is typically 20 to 30% too narrow, by our tests."], "structure": {"cell": {"a": 3.932, "c": 19.068}, "sites": [["Zn", "3a", 0, 0, 0], ["Al", "3a", 0, 0, 0.4972], ["As", "3a", 0, 0, 0.8733], ["S", "3a", 0, 0, 0.3762]], "relaxed_in": "r²SCAN", "starting_structure": "a calculated one from the Alexandria database"}, "values": {"binding_energy_from_the_valence_band_top_eV": 161.76, "binding_energy_shift_eV": 0.95, "initial_state_part_eV": 0.3, "screening_part_eV": 0.65, "counted_from": "the valence band's top", "reference_counted_from": "the Fermi level"}, "ground_state": {"method": "r²SCAN", "program": "our DFT code", "energy_above_hull_meV_per_atom": 3, "magnetic_order": "none"}, "run_times": {"this_property": ["Our DFT code, r²SCAN DFPT permittivity and Born charges with their ground state (4 atoms, 242 k-points, 1,024-point k-mesh for the density and further k-points of its own for the field's response): 52 s on 4 vCPUs (AMD EPYC).", "pydefect, image-charge correction: 2 s on 4 vCPUs (Intel Xeon).", "Its runs, timed or not, include those on its reference."]}}